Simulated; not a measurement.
{"formula": "Ba2Ge5Si3O18", "space_group": "P-6", "property": "surface energy and band edges", "of": {"face": "(1 1 -2 0)", "terminations": ["half a plane of O, with O (out of SiO) at 0.43 Å, 2 O (out of 3 O) at 0.76 Å, GeSiO (out of GeSiO3) at 0.93 Å and Ge at 1.22 Å beneath it as cut", "2 O (out of GeSiO3), with O (out of 3 O) at 0.30 Å, Si (out of SiO) at 0.53 Å, half a plane of O at 0.99 Å and SiO at 1.36 Å beneath it as cut"]}, "method": {"name": "r²SCAN on a slab", "program": "dft"}, "notes": ["The cut isn't flat, but goes round some atoms.", "The slab's two sides differ, so its energy and stress are their means, and any pair of numbers is in the order of the terminations.", "The slab is bare and stoichiometric. A learned potential (PET-OMat) chose its cut.", "The remaining notes are on the crystal's structure and ground state.", "The gap in r²SCAN is typically 20 to 30% too narrow, by our tests."], "caution": "Some of these results are doubtful; see the notes after them.", "structure": {"cell": {"a": 6.692, "c": 9.763}, "sites": [["Ba", "2g", 0, 0, 0.2532], ["Ge", "2h", "1/3", "2/3", 0.2579], ["Ge", "3j", 0.4496, 0.0247, 0], ["Si", "3k", 0.457, 0.4153, 0.5], ["O", "3j", 0.3845, 0.2518, 0], ["O", "3k", 0.4105, 0.1481, 0.5], ["O", "6l", 0.0987, 0.6666, 0.3628], ["O", "6l", 0.1152, 0.4237, 0.1487]], "relaxed_in": "r²SCAN", "starting_structure": "a calculated one from the Materials Project", "slab": {"atoms": 168, "thickness_A": 20.1, "surface_cell": {"a": 9.76, "b": 11.59, "gamma": 90.0}}}, "values": {"mean_surface_energy_J_per_m2": null, "ionisation_energy_eV": null, "electron_affinity_eV": null}, "ground_state": {"method": "r²SCAN", "program": "dft", "energy_above_hull_meV_per_atom": 12, "magnetic_order": "none"}, "notes_on_the_results": {"notes": ["As cut, the slab has an electric field inside, from a polar cut or from charge that passes between its sides, and it wasn't relaxed. Another termination of this face needn't have one. Such a field tilts a slab's levels, and makes its energy depend on its thickness. So its figures are unreliable, and none is given as a value.", "The cut breaks 7.1 Ba–O (2.74 to 3.35 Å) and 7.1 Ge–O (1.75 to 1.88 Å) bonds per nm², besides 3.5 Ba–O (3.41 Å) contacts, for the two new faces together."], "on_the_method": {"known_error": "None applies, since it gives no value."}}, "run_times": {"this_property": ["The learned potential PET-OMat, first guess at the structure, which DFT may not use (28 atoms): 12 s on 4 vCPUs (AMD EPYC).", "The learned potential PET-OMat, screening and relaxations of candidate slabs, 6 runs: from 2.2 min to 14 min (both of those: at most 128 atoms, 1 face) on 16 vCPUs, summing to 45 min.", "r²SCAN single point, 21 runs: from 32 s (56 atoms, 30 k-points) to 41 min (168 atoms, 45 k-points, cell with vacuum) on 16 vCPUs (Intel Xeon), summing to 3.3 h.", "r²SCAN single point, 3 runs (28 atoms): from 47 s (45 k-points) to 55 s (30 k-points) on 4 vCPUs (Intel Xeon), summing to 2.5 min.", "r²SCAN single point, 3 runs: from 39 s (28 atoms, 42 k-points) to 4.3 min (28 atoms, 105 k-points) on 4 vCPUs, summing to 5.6 min.", "r²SCAN single point, 3 runs: from 89 s (84 atoms, 15 k-points, cell with vacuum) to 2.3 min (28 atoms, 648 k-points) on 16 vCPUs (AMD EPYC), summing to 5.4 min.", "r²SCAN relaxation in a fixed cell (84 atoms, 6 k-points, cell with vacuum, 9 steps): 67 s on 16 vCPUs (AMD EPYC).", "r²SCAN single point with band energies, 2 runs (28 atoms, bands at 1 k-point): 18 s (18 k-points) and 20 s (3×3×3 k-mesh) on 4 vCPUs (Intel Xeon).", "HSE06 single point with band energies (28 atoms, 18 k-points, bands at 1 k-point): 44 s on 16 vCPUs (AMD EPYC).", "Together these used 67 vCPU-hours.", "These runs were for 8 cuts of its faces together."]}}